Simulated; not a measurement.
{"guest": "B", "face": "Cu(100)", "about": "B on the face and between the atoms under it. That bears on whether it gathers at the face of a growing film of Cu, or is buried in it.", "coverage": "1 B atom in the cell, or 1.7 on each nm²", "method": "Plane-wave PAW DFT in VASP 6.6.1, with its usual datasets at 450 eV. rev-vdW-DF2 made the structures, from the proposals of the learned potential PET-MAD. RPBE, BEEF-vdW and r²SCAN+rVV10 are single points on those, with all lengths scaled to each one's own lattice. The face is an ideal one, in a small cell with no other defect, and energies are electronic unless they say otherwise. The slab is Cu63, 10.8 Å thick with its lowest 18 atoms held, in a cell of 0.59 nm² by 24.3 Å. Its k-mesh is 3×3 for structures and 7×7 for energies, which are extrapolated from a Gaussian smearing of 0.2 eV, and have a dipole correction. The slab's runs have no spin, and each state was tested for a magnet from one start in rev-vdW-DF2. Against rev-vdW-DF2's, lengths are +2.0% in RPBE, +1.6% in BEEF-vdW, -1.0% in r²SCAN+rVV10. A depth is measured from the surface that a ball of radius 4 Å traces as it rolls over the film's nuclei. An atom is on the face where that is negative, shallow down to 2.15 Å, and deep from there to 4.3 Å.", "search": "PET-MAD relaxed 41 starts of the atom, on the face and under it, and found 5 minima that leave the other atoms on their sites. DFT relaxed the lowest few of each zone, and also started in up to three shallow holes where PET-MAD has no minimum. A zone's state is the lowest that ended there. Any structure in which whole planes of the film had slid was set aside, even if lower, since these values are for the unfaulted film. PET-MAD then tried 7 bands between near minima, and 48 pushes of the atom. A top is the highest saddle that DFT converged on the lowest route that was found between two states, and was followed down on both sides. A route may begin at any site on the face whose depth is less than −0.8 Å, since moves along the face are taken to be easier. A lower state or route may exist, and a hop this near the face needn't have the bulk's barrier. Last, as a test, each buried state with a film atom over 0.6 Å off its clean site was shaken at random, by about 0.08 Å an atom, and relaxed again. One such shake can miss an unstable state.", "known_errors": ["Our check against measurements, mostly quoted ones, had only lone atoms in pure metals, with no halogen and only two on a lattice site. It added the interstitials' zero-point energies. For the deepest H's energy against the enthalpy of solution in the bulk, in 14 cases (H), rev-vdW-DF2 was off by a mean 0.11 eV (24% of their mean size), and by 21% in the changes between them, which met our mark. The first figure is 42% in RPBE, 52% in BEEF-vdW and 23% in r²SCAN+rVV10. For the face's state against the deepest, beside the enthalpy of segregation, in 15 cases (C, S, Si and H), rev-vdW-DF2 was off by a mean 0.29 eV (23% of their mean size), and by 56% in the changes between them, which missed our mark. The first figure is 25% in RPBE, 25% in BEEF-vdW and 30% in r²SCAN+rVV10. Those on a lattice site were off by 0.70 eV (50%) and 0.75 eV (79%), against measurements that we had marked beforehand as weak.", "For the barriers against measured ones, most of which are of diffusion in the bulk and were set beside the inner hop's, in 15 cases (C, H, N and O), rev-vdW-DF2 was off by a mean 0.24 eV (18% of their mean size), and by 34% in the changes between them, which missed our mark. The first figure is 17% in RPBE, 19% in BEEF-vdW and 19% in r²SCAN+rVV10.", "In random samples, the differences between a case's states and tops moved by a mean 0.01 eV (1% of their mean size) and at most 0.10 eV, in 174 cases, with two more k-points each way in rev-vdW-DF2. Lone atoms' formation energies then moved by a mean 0.01 eV (1% of their mean size) and at most 0.14 eV, in 171 cases. The Bader charges' grid wasn't tested.", "Our DFT code, a second code with its own datasets, differed on the energies between states and tops by a mean 0.02 eV (1% of their mean size) and at most 0.14 eV, in 122 cases, and in r²SCAN+rVV10 by a mean 0.02 eV (1% of their mean size) and at most 0.15 eV, in 122 cases. It didn't repeat the formation energies.", "On lattice sites, a larger slab moved those differences in rev-vdW-DF2 by a mean 0.11 eV (13% of their mean size) and at most 0.53 eV, in 18 cases, and the formation energies by a mean 0.09 eV (5% of their mean size) and at most 0.59 eV, in 20 cases.", "Between the atoms, a larger slab moved those differences in rev-vdW-DF2 by a mean 0.08 eV (4% of their mean size) and at most 0.37 eV, in 9 cases, and the formation energies by a mean 0.05 eV (4% of their mean size) and at most 0.20 eV, in 9 cases.", "With three times the starts, on the same potential, 1 of 119 states and 1 of 15 tops were new or over 0.05 eV lower."], "states": {"on the face": {"formation_energy_eV": {"from": "BH3 less 3/2 H2, in the gas", "rev-vdW-DF2": -0.1, "RPBE": 0.13, "BEEF-vdW": 0.24, "r²SCAN+rVV10": -0.15, "range": "0.39 eV, 252% of their mean size", "signs": "differ"}, "in_rev-vdW-DF2": {"depth_Å": -0.92, "height_over_the_clean_face's_outermost_atoms_Å": 0.53, "nearest_neighbours_Å": {"Cu": [1.96, 1.96, 1.96, 1.96, 2.27]}, "bader_charge_e": -0.12, "largest_move_of_a_film_atom_Å": 0.14, "strain_energy_of_the_film_without_its_guests_on_the_structures_mesh_eV": 0.17, "wavenumbers_cm-1": "286 599 603", "it_and_its_neighbours_Å": "B 0.00 0.00 0.53; Cu -1.35 -1.35 0.09; Cu 1.35 -1.35 0.09; Cu -1.35 1.35 0.09; Cu 1.35 1.35 0.09; Cu 0.00 0.00 -1.74"}}, "shallow": {"formation_energy_eV": {"from": "BH3 less 3/2 H2, in the gas", "rev-vdW-DF2": 0.26, "RPBE": 0.49, "BEEF-vdW": 0.52, "r²SCAN+rVV10": 0.33, "range": "0.26 eV, 65% of their mean size", "signs": "agree"}, "energy_over_that_on_the_face_eV": {"rev-vdW-DF2": 0.36, "RPBE": 0.36, "BEEF-vdW": 0.28, "r²SCAN+rVV10": 0.49, "range": "0.21 eV, 56% of their mean size", "signs": "agree"}, "in_rev-vdW-DF2": {"depth_Å": 0.65, "height_over_the_clean_face's_outermost_atoms_Å": -0.63, "nearest_neighbours_Å": {"Cu": [1.95, 2.04, 2.13, 2.13, 2.14, 2.14, 2.29]}, "bader_charge_e": -0.2, "largest_move_of_a_film_atom_Å": 1.32, "strain_energy_of_the_film_without_its_guests_on_the_structures_mesh_eV": 1.02, "wavenumbers_cm-1": "328 417 597", "it_and_its_neighbours_Å": "B 0.00 0.00 -0.63; Cu -0.93 0.92 0.82; Cu 1.12 -1.12 -1.90; Cu 2.01 0.12 0.06; Cu -0.12 -2.01 0.05; Cu -1.51 -1.04 -1.73; Cu 1.04 1.51 -1.73; Cu -1.45 1.45 -1.64"}}, "deep": {"formation_energy_eV": {"from": "BH3 less 3/2 H2, in the gas", "rev-vdW-DF2": 0.5, "RPBE": 0.64, "BEEF-vdW": 0.66, "r²SCAN+rVV10": 0.65, "range": "0.16 eV, 26% of their mean size", "signs": "agree"}, "energy_over_that_on_the_face_eV": {"rev-vdW-DF2": 0.6, "RPBE": 0.5, "BEEF-vdW": 0.42, "r²SCAN+rVV10": 0.8, "range": "0.38 eV, 66% of their mean size", "signs": "agree"}, "in_rev-vdW-DF2": {"depth_Å": 3.18, "height_over_the_clean_face's_outermost_atoms_Å": -3.45, "nearest_neighbours_Å": {"Cu": [1.95, 1.95, 1.95, 1.95, 1.98, 1.99]}, "bader_charge_e": -0.15, "largest_move_of_a_film_atom_Å": 0.28, "strain_energy_of_the_film_without_its_guests_on_the_structures_mesh_eV": 0.6, "wavenumbers_cm-1": "563 611 616", "it_and_its_neighbours_Å": "B 0.00 0.00 -3.45; Cu 1.38 1.38 -3.47; Cu -1.38 1.38 -3.46; Cu 1.38 -1.38 -3.47; Cu -1.38 -1.38 -3.47; Cu 0.00 0.00 -1.47; Cu 0.00 0.00 -5.43"}}}, "barriers": {"rates": "By transition-state theory for one atom, at kT/h over the highest in free energy of the top and the two states, with no tunnelling or count of equivalent paths. Only that atom vibrates, harmonically and as in rev-vdW-DF2, with modes under 50 cm⁻¹ raised to that. At a top it has the two modes across its own motion.", "°C": [200, 300, 400], "from the face to the shallow state": {"route": "PET-MAD's route has 1 saddle. DFT tried the tops of 3 routes.", "inward": {"barrier_eV": {"rev-vdW-DF2": 0.52, "RPBE": 0.5, "BEEF-vdW": 0.45, "r²SCAN+rVV10": 0.65, "range": "0.20 eV, 38% of their mean size"}, "rev-vdW-DF2_zero_point_change_to_the_top_eV": -0.02, "rev-vdW-DF2_prefactor_at_300_°C_per_s": "6.7e+12", "log10_rate_constant_per_s": {"rev-vdW-DF2": [7.5, 8.5, 9.1], "RPBE": [7.7, 8.6, 9.3], "BEEF-vdW": [8.3, 9.1, 9.7], "r²SCAN+rVV10": [6.2, 7.4, 8.2], "range": [2.1, 1.7, 1.5]}}, "outward": {"barrier_eV": {"rev-vdW-DF2": 0.16, "RPBE": 0.15, "BEEF-vdW": 0.17, "r²SCAN+rVV10": 0.16, "range": "0.02 eV, 13% of their mean size"}, "rev-vdW-DF2_zero_point_change_to_the_top_eV": -0.02, "rev-vdW-DF2_prefactor_at_300_°C_per_s": "6.1e+12", "log10_rate_constant_per_s": {"rev-vdW-DF2": [11.2, 11.5, 11.7], "RPBE": [11.4, 11.6, 11.8], "BEEF-vdW": [11.1, 11.4, 11.6], "r²SCAN+rVV10": [11.2, 11.5, 11.7], "range": [0.3, 0.2, 0.2]}}, "top_in_rev-vdW-DF2": {"depth_Å": 0.08, "height_over_the_clean_face's_outermost_atoms_Å": -0.27, "nearest_neighbours_Å": {"Cu": [1.92, 1.97, 2.01, 2.01, 2.33, 2.34]}, "bader_charge_e": -0.15, "largest_move_of_a_film_atom_Å": 1.07, "strain_energy_of_the_film_without_its_guests_on_the_structures_mesh_eV": 0.99, "wavenumbers_cm-1": "491 602", "it_and_its_neighbours_Å": "B 0.00 0.00 -0.27; Cu -1.18 -1.18 0.68; Cu 0.75 0.75 -1.93; Cu -0.66 1.86 0.10; Cu 1.86 -0.65 0.10; Cu 0.57 -1.80 -1.64; Cu -1.81 0.57 -1.64"}, "minima_on_its_two_sides_in_rev-vdW-DF2": {"outer": {"is": "on the face", "depth_Å": -0.93, "eV_against_the_top_on_the_structures_mesh": -0.59}, "inner": {"is": "shallow", "depth_Å": 0.65, "eV_against_the_top_on_the_structures_mesh": -0.14}}}, "from the shallow state to the deep state": {"route": "PET-MAD's route has 1 saddle.", "inward": {"barrier_eV": {"rev-vdW-DF2": 0.84, "RPBE": 0.77, "BEEF-vdW": 0.74, "r²SCAN+rVV10": 0.98, "range": "0.24 eV, 29% of their mean size"}, "rev-vdW-DF2_zero_point_change_to_the_top_eV": -0.01, "rev-vdW-DF2_prefactor_at_300_°C_per_s": "5.7e+12", "log10_rate_constant_per_s": {"rev-vdW-DF2": [3.9, 5.4, 6.5], "RPBE": [4.7, 6.1, 7.1], "BEEF-vdW": [4.9, 6.3, 7.3], "r²SCAN+rVV10": [2.4, 4.2, 5.5], "range": [2.5, 2.1, 1.8]}}, "outward": {"barrier_eV": {"rev-vdW-DF2": 0.61, "RPBE": 0.62, "BEEF-vdW": 0.6, "r²SCAN+rVV10": 0.66, "range": "0.06 eV, 10% of their mean size"}, "rev-vdW-DF2_zero_point_change_to_the_top_eV": -0.04, "rev-vdW-DF2_prefactor_at_300_°C_per_s": "9.4e+12", "log10_rate_constant_per_s": {"rev-vdW-DF2": [6.9, 8.0, 8.8], "RPBE": [6.7, 7.8, 8.6], "BEEF-vdW": [6.9, 8.0, 8.8], "r²SCAN+rVV10": [6.3, 7.5, 8.3], "range": [0.6, 0.5, 0.5]}}, "top_in_rev-vdW-DF2": {"depth_Å": 2.14, "height_over_the_clean_face's_outermost_atoms_Å": -2.27, "nearest_neighbours_Å": {"Cu": [1.89, 1.9, 2.04, 2.04, 2.24, 2.24]}, "bader_charge_e": -0.13, "largest_move_of_a_film_atom_Å": 0.82, "strain_energy_of_the_film_without_its_guests_on_the_structures_mesh_eV": 1.32, "wavenumbers_cm-1": "493 717", "it_and_its_neighbours_Å": "B 0.00 0.00 -2.27; Cu 0.75 -0.74 -3.83; Cu -1.13 1.13 -1.24; Cu -0.81 -1.75 -1.62; Cu 1.75 0.81 -1.62; Cu -1.86 -0.46 -3.41; Cu 0.46 1.87 -3.41"}, "minima_on_its_two_sides_in_rev-vdW-DF2": {"outer": {"is": "shallow", "depth_Å": 0.63, "eV_against_the_top_on_the_structures_mesh": -0.86}, "inner": {"is": "deep", "depth_Å": 3.16, "eV_against_the_top_on_the_structures_mesh": -0.64}}}}, "doubts": ["Some of these results are doubtful; see the notes after them."], "notes_on_the_results": {"doubts": ["The shallow state has one of the film's atoms 1.3 Å off its site, so its energy includes that rearrangement.", "The shallow state isn't the lowest that was found. A structure with one of the film's atoms moved by over 1.5 Å lies 0.05 eV lower, in rev-vdW-DF2 on the structures' mesh, and such structures weren't sought for themselves.", "The top before the deep state has a whole plane of the film shifted sideways by 0.3 Å, so its energy may depend on the slab's size."]}, "run_times": ["rev-vdW-DF2 single points on a crystal at several volumes in VASP (1 atoms): 406 s on 16 vCPUs (AMD EPYC).", "RPBE single points on a crystal at several volumes in VASP (1 atoms): 24 s on 16 vCPUs (AMD EPYC).", "BEEF-vdW single points on a crystal at several volumes in VASP (1 atoms): 333 s on 16 vCPUs (AMD EPYC).", "r²SCAN+rVV10 single points on a crystal at several volumes in VASP (1 atoms): 81 s on 16 vCPUs (AMD EPYC).", "a search with the learned potential PET-MAD, 6 runs (63 to 64 atoms): 20 to 1,246 s each on 16 vCPUs (AMD EPYC, Intel Xeon).", "rev-vdW-DF2 relaxation of a slab in VASP, with the learned potential PET-MAD choosing the steps, 9 runs (63 to 64 atoms): 427 to 3,303 s each on 16 vCPUs (AMD EPYC).", "rev-vdW-DF2 single point on a slab in VASP, with Bader's charges by critic2, 6 runs (63 to 64 atoms): 1,267 to 2,512 s each on 16 vCPUs (AMD EPYC, Intel Xeon).", "RPBE, BEEF-vdW and r²SCAN+rVV10 single points on a slab in VASP, 6 runs (63 to 64 atoms): 5,183 to 19,150 s each on 16 vCPUs (AMD EPYC, Intel Xeon).", "rev-vdW-DF2 test for spin in VASP (63 atoms): 1,705 s on 16 vCPUs (AMD EPYC).", "rev-vdW-DF2 test for spin, force constants of a guest, and single point without it in VASP, 5 runs (64 atoms): 2,719 to 3,422 s each on 16 vCPUs (AMD EPYC, Intel Xeon).", "rev-vdW-DF2 search for a saddle in VASP, with the learned potential PET-MAD choosing the steps, 4 runs (64 atoms): 1,132 to 3,184 s each on 16 vCPUs (AMD EPYC).", "rev-vdW-DF2 relaxations from a saddle's two sides in VASP, with the learned potential PET-MAD choosing the steps, 2 runs (64 atoms): 2,898 to 4,371 s each on 16 vCPUs (AMD EPYC, Intel Xeon).", "rev-vdW-DF2 band between two minima in VASP, with the learned potential PET-MAD choosing the steps (64 atoms): 17,525 s on 32 vCPUs (AMD EPYC).", "rev-vdW-DF2 relaxation of a molecule, and its single points in four functionals, in VASP, 2 runs (2 to 4 atoms): 132 to 462 s each on 16 vCPUs (AMD EPYC)."]}